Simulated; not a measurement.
{"material": "amorphous Ge₂₆Te₇₄", "family": "selector and phase-change alloys", "design": {"base": "Te", "second": "Ge", "second_percent": 26, "third": null, "third_percent": 0, "fourth": null, "fourth_percent": 0}, "nominal_atomic_percent": {"Ge": 26.0, "Te": 74.0}, "method": "One cell of this glass, which learned potentials quenched from the melt and DFT then relaxed. One cell's values scatter about the glass's. The melts were cooled under a load, which was chosen to bring six trial glasses near their measured densities. So fast a quench leaves more disorder than a real glass has, and the composition may really crystallise or unmix. VASP then calculated the cells in r²SCAN+rVV10 at one k-point, without spin. A cell counts as relaxed if no force is over 0.15 eV/Å. A learned potential proposes how the ions follow a strain or a field, and directions in which it slides are pinned. That can leave one cell's modulus a fifth too high. The moduli are Voigt's averages, an upper bound. Neighbours are counted within 0.4 Å of the sum of their covalent radii but not across four-membered rings, and their means are over the atoms. The mean bond length averages each kind of bond's median. The formation energy is from the elements' crystals and molecules, whose runs had their own cutoff and k-meshes, with no correction. The electrons' responses are plain r²SCAN's. The spectrum is of independent electrons on a finer mesh, with the empty bands raised by HSE06's shift. Tauc's line is fitted where α is 100,000 to 400,000 per cm. The index is at 1550 nm, from that spectrum alone. The index leaves out the defects' absorption, below the Tauc gap or under 0.25 eV in r²SCAN. A nearly gapless cell's index can be a fifth from the others'.", "check_against_measurements": {"summary": "Against measurements on chalcogenide films and glasses, this method's mean error, and its root-mean-square error in a change, were: density 3% low and 4% (32 cases, and 1 with no value); Young's modulus 14% low and 20% (32 cases); index 7% high and 11% (18 cases); dielectric constant κ 4% high and 24% (8 cases, and 2 with no value); Tauc gap 22% low and 29% (27 cases). Over amorphous materials of all sorts, they were 1% high and 2% for 50 bond lengths, and 1% high and 13% for 53 coordination numbers. Between like materials the Tauc gap did no better than predicting no change. There were too few cases to judge dielectric constant κ. No formation energy or thermal conductivity was compared.", "properties": {"density": {"bar": "met", "least_change_taken_as_resolved": "10%"}, "Young's modulus": {"bar": "missed, with an error in a change of 20%, against a bar of 13% and 44% for predicting no change", "least_change_taken_as_resolved": "22%"}, "refractive index": {"bar": "missed, with an error in a change of 11%, against a bar of 3.5% and 22% for predicting no change", "least_change_taken_as_resolved": "13%"}, "mean bond length": {"bar": "missed, with an error in a change of 2.7% among films, against a bar of 2% and 22% for predicting no change", "least_change_taken_as_resolved": "4%"}, "mean coordination number": {"bar": "missed, with an error in a change of 13% (15% among films), against a bar of 10% and 69% for predicting no change", "least_change_taken_as_resolved": "17%"}}, "failed": {"Tauc gap, between like materials": "an error in a change of 29%, against a bar of 9% and 24% for predicting no change"}}, "atoms_in_the_cell": {"Ge": 26, "Te": 74}, "density_g_per_cm3": 5.32, "youngs_modulus_gpa": 18.02, "mean_coordination": 2.48, "mean_bond_length_angstrom": 2.677, "formation_energy_ev_per_atom": 0.072, "refractive_index": 4.216, "tauc_gap_ev": 0.611, "bulk_modulus_gpa": 14.043, "shear_modulus_gpa": 7.006, "hse06_gap_between_levels_at_gamma_ev": 0.708, "failures": ["It gave no response to a field. The electrons didn't reach self-consistency."], "structure_from_the_learned_potential": {"cubic_cell_side_angstrom": 15.072, "positions_angstrom": {"Ge": [[10.056, 7.035, 0.809], [11.038, 13.677, 11.572], [3.477, 8.041, 3.472], [13.405, 11.069, 3.797], [1.795, 2.573, 7.517], [10.398, 3.393, 2.98], [10.173, 1.171, 8.403], [1.485, 2.043, 12.255], [1.84, 9.965, 9.675], [4.033, 1.084, 9.584], [7.69, 1.095, 6.04], [7.295, 5.817, 8.473], [4.419, 5.542, 5.735], [10.032, 3.678, 8.885], [14.119, 10.247, 12.164], [3.589, 3.86, 1.365], [1.099, 14.025, 14.207], [13.116, 7.531, 5.704], [5.357, 8.773, 8.563], [3.519, 7.592, 1.043], [8.411, 9.32, 12.25], [13.233, 1.223, 13.13], [3.292, 11.768, 1.302], [13.548, 4.321, 7.563], [10.688, 10.496, 6.981], [7.686, 13.191, 3.307]], "Te": [[4.563, 6.253, 8.484], [8.119, 10.774, 4.158], [8.075, 8.752, 1.014], [6.172, 13.062, 1.227], [3.585, 13.665, 13.462], [10.854, 1.217, 12.105], [6.462, 7.597, 12.154], [1.662, 8.679, 7.344], [3.111, 12.659, 7.212], [8.977, 4.719, 6.6], [13.139, 0.747, 0.646], [8.507, 10.897, 14.337], [1.337, 10.076, 13.462], [12.103, 11.389, 13.283], [13.234, 1.836, 8.337], [8.406, 13.212, 12.012], [14.508, 11.253, 9.784], [12.981, 4.968, 5.078], [5.019, 2.318, 11.635], [14.073, 7.924, 8.08], [8.361, 11.722, 6.748], [4.416, 9.732, 14.982], [1.985, 6.383, 4.796], [4.45, 10.172, 6.466], [4.868, 0.424, 2.535], [1.157, 6.993, 0.091], [5.171, 5.685, 0.452], [4.399, 2.558, 7.461], [1.076, 4.592, 1.467], [14.294, 3.427, 12.367], [6.113, 14.255, 5.178], [7.896, 3.035, 1.616], [12.256, 12.188, 5.836], [3.033, 4.187, 11.798], [11.938, 5.453, 9.249], [1.407, 0.86, 9.496], [13.695, 0.565, 5.933], [10.118, 5.875, 13.499], [0.517, 12.288, 6.528], [1.032, 1.776, 5.129], [0.474, 11.879, 0.491], [9.884, 14.556, 2.852], [3.958, 2.964, 3.82], [0.894, 1.125, 0.579], [10.271, 0.985, 5.764], [7.438, 0.665, 14.608], [12.28, 3.996, 1.11], [14.669, 8.794, 3.995], [5.383, 13.923, 9.707], [12.5, 9.289, 0.102], [12.388, 6.653, 2.007], [11.064, 13.78, 8.941], [14.575, 14.248, 12.153], [6.894, 3.444, 5.058], [0.922, 4.938, 8.167], [11.465, 10.891, 2.062], [3.081, 12.703, 10.866], [8.24, 4.536, 10.574], [8.156, 3.356, 13.925], [11.362, 10.555, 9.551], [0.095, 13.08, 3.823], [7.427, 1.113, 8.607], [4.751, 9.527, 11.051], [1.514, 7.853, 11.35], [2.687, 10.505, 3.619], [10.592, 8.179, 5.793], [10.56, 7.958, 11.697], [5.779, 7.652, 4.634], [13.792, 7.662, 11.87], [7.927, 8.358, 8.217], [4.078, 1.646, 0.017], [8.746, 5.569, 2.661], [9.972, 14.691, 0.044], [8.227, 11.04, 10.266]]}}, "structure_relaxed_by_dft": {"cubic_cell_side_angstrom": 15.236, "positions_angstrom": {"Ge": [[11.039, 7.616, 0.349], [11.123, 13.67, 11.429], [3.44, 8.121, 3.427], [13.465, 11.289, 3.693], [1.785, 2.558, 7.696], [10.367, 3.477, 3.071], [10.529, 1.04, 8.653], [1.573, 2.148, 12.429], [1.968, 9.815, 9.698], [4.14, 1.148, 9.79], [7.801, 1.172, 6.415], [7.544, 6.042, 8.822], [4.368, 5.553, 5.75], [10.115, 3.62, 9.059], [14.199, 10.544, 12.125], [3.601, 3.941, 1.554], [1.251, 14.176, 14.475], [13.133, 7.654, 5.623], [5.481, 8.874, 8.702], [3.437, 7.654, 0.995], [8.414, 9.491, 12.5], [13.487, 1.044, 13.404], [3.29, 11.783, 1.345], [13.612, 4.42, 7.62], [10.732, 10.651, 6.637], [7.764, 13.524, 3.441]], "Te": [[4.903, 6.298, 8.689], [7.878, 10.996, 4.178], [8.596, 8.384, 0.96], [5.945, 13.357, 1.534], [3.736, 13.747, 13.706], [11.29, 1.006, 12.0], [6.449, 7.763, 12.34], [1.647, 8.696, 7.149], [3.041, 12.657, 7.25], [9.063, 4.885, 6.88], [13.337, 0.297, 0.703], [8.61, 10.811, 14.747], [1.186, 10.26, 13.612], [12.02, 11.745, 13.017], [13.373, 1.888, 8.284], [8.55, 13.53, 12.026], [15.158, 11.507, 9.874], [13.042, 5.048, 5.122], [5.032, 2.368, 11.899], [14.223, 7.999, 7.984], [8.267, 11.628, 6.816], [4.397, 9.782, 15.157], [1.873, 6.524, 4.858], [4.48, 10.193, 6.586], [4.887, 0.459, 2.781], [1.065, 6.979, 0.14], [5.08, 5.723, 0.413], [4.388, 2.734, 7.708], [1.129, 4.828, 1.848], [14.467, 3.37, 12.781], [6.281, 14.537, 5.404], [7.87, 3.346, 1.805], [11.975, 12.552, 5.398], [3.068, 4.285, 11.891], [11.939, 5.54, 9.283], [1.521, 0.831, 9.699], [13.835, 0.636, 5.868], [10.754, 5.914, 13.611], [0.407, 12.525, 6.537], [1.134, 1.738, 5.27], [0.511, 11.982, 0.525], [9.936, 14.932, 2.792], [4.059, 3.28, 4.034], [0.814, 1.039, 0.768], [10.352, 1.174, 5.956], [7.475, 0.667, 14.73], [11.947, 3.904, 0.887], [14.643, 8.923, 3.882], [5.331, 14.047, 9.89], [12.763, 9.592, 0.024], [12.696, 6.333, 1.923], [11.489, 13.438, 8.84], [14.97, 14.381, 12.365], [7.055, 3.5, 5.365], [0.86, 4.926, 8.271], [11.634, 11.312, 1.834], [3.054, 12.955, 11.121], [8.369, 4.598, 10.807], [8.515, 3.195, 14.303], [12.034, 10.593, 8.872], [0.088, 13.241, 3.815], [7.636, 0.89, 8.94], [4.7, 9.596, 11.127], [1.327, 7.895, 11.494], [2.738, 10.6, 3.681], [10.646, 8.372, 5.378], [10.513, 8.071, 11.806], [5.751, 7.531, 4.46], [13.776, 7.953, 11.871], [8.088, 8.582, 8.419], [3.972, 1.667, 0.283], [8.842, 5.722, 2.848], [9.622, 14.263, 0.15], [8.231, 11.232, 10.547]]}}, "run_times": ["melt and quench on a learned NEP in LAMMPS, and an anneal on PET-MAD-S 1.6, 6 runs (100 atoms): 687 to 747 s each on 4 vCPUs (Intel Xeon).", "r²SCAN+rVV10 relaxation in VASP, 6 runs (100 atoms): 856 to 2,336 s each on 16 vCPUs (AMD EPYC).", "r²SCAN response to a field in VASP, with no result, 2 runs: 4,970 to 10,559 s each on 16 vCPUs (AMD EPYC, Intel Xeon).", "r²SCAN+rVV10 elastic constants in VASP, 6 runs (100 atoms): 956 to 3,250 s each on 16 vCPUs (AMD EPYC, Intel Xeon).", "HSE06 levels in VASP, 4 runs (100 atoms): 178 to 322 s each on 16 vCPUs (AMD EPYC, Intel Xeon).", "r²SCAN optical spectrum in VASP, 4 runs (100 atoms): 440 to 821 s each on 16 vCPUs (AMD EPYC, Intel Xeon).", "r²SCAN response to a field in VASP, 2 runs (100 atoms): 4,658 to 4,805 s each on 16 vCPUs (AMD EPYC).", "r²SCAN+rVV10 force constants in VASP, 2 runs (100 atoms): 601 to 838 s each on 16 vCPUs (AMD EPYC, Intel Xeon)."]}